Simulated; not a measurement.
{"formula": "BiIr2O6", "space_group": "P-31m", "property": "refractive index and optical absorption", "method": {"name": "r²SCAN by independent particles, moved to HSE06's gap, without excitons, local fields, phonons or spin–orbit coupling", "program": "dft", "known_error": "In our test on PbTe, whose gap spin–orbit coupling nearly closes, this method falsely made it a solar cell of 28% efficiency."}, "notes": ["Spin–orbit coupling, which is left out, may change the gap and this spectrum.", "The onsets share the error of HSE06's gap. In our one test on a magnet of a 4d or 5d metal HSE06's gap was about 2 eV wider than the measured one, and in 44 magnetic insulators of 3d metals it missed by 0.7 eV on average.", "The remaining notes are on the crystal's structure and ground state.", "With spin–orbit coupling a gap in r²SCAN is usually too narrow, so it needn't be nearer the real one than the gap without.", "The magnetic orders were compared without spin–orbit coupling, which is strong on Ir, and can change which is lowest.", "r²SCAN can choose the wrong magnetic order, or give one to a crystal that really has none."], "caution": "Some of these results are doubtful; see the notes after them.", "values": {"refractive_index_at_long_wavelengths": 4.91, "electronic_permittivity": 24.1, "refractive_index_at_589_nm": 0.74, "refractive_index_at_589_nm_by_polarisation": {"across c": 0.82, "along c": 0.58}, "birefringence_at_long_wavelengths": 0.018, "birefringence_at_589_nm": 0.237, "abbe_number": null, "onset_of_direct_absorption_at_1_per_μm_eV": 0.8, "onset_above_band_gap_eV": 0.05, "onset_of_direct_absorption_at_10_per_μm_eV": 0.83, "direct_absorption_at_589_nm_per_μm": 29, "efficiency_of_an_ideal_solar_cell_0.5_μm_thick_by_direct_absorption_percent": 23.8}, "structure": {"cell": {"a": 5.269, "c": 4.805}, "sites": [["Bi", "1a", 0, 0, 0], ["Ir", "2d", "1/3", "2/3", 0.5], ["O", "6k", 0.3668, 0, 0.2805]], "relaxed_in": "r²SCAN", "starting_structure": "a calculated one from the Alexandria database"}, "ground_state": {"method": "r²SCAN", "program": "dft", "energy_above_hull_meV_per_atom": 66, "magnetic_order": "antiferromagnetic"}, "notes_on_the_results": {"notes": ["Spin–orbit coupling takes much of r²SCAN's gap, so this spectrum, which lacks it, may be far from the real one.", "Every transition is moved up by 0.46 eV, which makes the least direct gap 0.80 eV, as in HSE06. The band gap in HSE06 is 0.76 eV, and without phonons nothing is absorbed between the two.", "The transition across r²SCAN's least direct gap is weak: its Kane energy 2|p|²/m is 0.42 eV, as a mean over polarisations (0.19 across c and 0.87 along c). That is summed over the 2 transitions within about 0.03 eV of the lowest. The first transition at that point whose mean Kane energy is 1 eV or more lies 0.20 eV higher. But absorption is strong just above that gap, so the transition across the least direct gap doesn't describe the edge.", "Up to 8 eV, the mean ε₂, smoothed, has peaks of 65 at 1.1 eV, 4.8 at 3.3 eV, 5.2 at 3.9 eV and 7.6 at 6.8 eV.", "Light of 589 nm lies above the direct gap, so the index there is the real part of a complex one, which we haven't tested and which can change fast with the wavelength. The mean index rises by 1.2025 from 656 to 486 nm, for an Abbe number of -0.2, which doesn't count, since the crystal absorbs at or near those wavelengths.", "Sunlight (AM1.5G) offers 57.1 mA/cm² above the band gap of 0.76 eV, of which a film 500 nm thick on a mirror, with no reflection at its front, absorbs 54.2. With only the radiative loss of a perfect absorber with that gap, a film's efficiency would be 23.8%. That is as uncertain as the absorption near the edge.", "The shift exceeds the gap that it corrects, so the strength of the absorption near the edge is uncertain. Where that absorption is strong, the index is uncertain too, even at long wavelengths. In a magnet one shift for all transitions is crude, and those within an ion's own shell, which colour many such crystals, are missing. With Bi, spin–orbit coupling could lower the edge by as much as 1.2 eV. If p, d or f levels of Bi and Ir form a band edge, spin–orbit coupling mixes them, which can brighten a weak or forbidden transition, though not one that parity forbids.", "HSE06 can hold up moments and open a false gap in a compound of a 4d or 5d metal that is really a metal, as many ruthenates and molybdates are.", "The remaining notes are on the crystal's structure and ground state.", "Without a U, the gap in r²SCAN of a compound with moments on an open d shell can be several times too narrow."]}, "run_times": {"this_property": ["HSE06 single point with band energies, 5 runs (18 atoms, 48 k-points, spin-polarised): from 55 s to 93 s (both of those: bands at 6 k-points) on 16 vCPUs, summing to 6.2 min.", "PBEsol+U single point, 4 runs (18 atoms, 12 k-points, spin-polarised): 7 to 10 s each on 4 vCPUs (AMD EPYC), summing to 32 s.", "PBEsol+U search for the lowest filling of the orbitals (18 atoms, 12 k-points, spin-polarised, light settings): 24 s on 4 vCPUs (AMD EPYC).", "HSE06 single point with band energies (18 atoms, 48 k-points, bands at 6 k-points, spin-polarised): 4.8 min on 16 vCPUs (Intel Xeon).", "r²SCAN single point with independent-particle optics, 2 runs (18 atoms, 600 k-points, spin-polarised): 43 s (1 k-point for the optics, 41 empty bands) and 12 min (72 empty bands) on 16 vCPUs.", "Together these used 6.4 vCPU-hours."]}}